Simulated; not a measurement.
{"formula": "RbLiCoO3", "space_group": "Cmcm", "property": "magnetic ground state among collinear orders", "method": {"name": "r²SCAN+U (U = 2.3 eV on Co)", "program": "dft", "known_error": "On oxides and halides with a U in our tests, it told rightly whether a magnet has a net moment or is an antiferromagnet in 158 of 184, missed measured ordered moments by 0.3 μB on average, and gave an order to 10 of 11 that really have none. Its competing phases and elements may have used any of our builds. Put on one zero, their energies agreed within 0.13 meV per atom in nine of ten, but about one magnetic run in fifty ended in another state."}, "notes": ["The moments are spins alone, and a site's is that within a sphere whose radius is about 0.4 of its atom's shortest bond.", "A label such as O1 counts that element's sites, in the structure's order.", "In our tests on oxides, the gap in r²SCAN with a U missed measured ones by 0.5 eV on average, and was about as often too wide as too narrow."], "caution": "Some of these results are doubtful; see the notes after them.", "structure": {"cell": {"a": 5.507, "b": 10.102, "c": 5.377}, "sites": [["Rb", "4c", 0, 0.2328, 0.25], ["Li", "4c", 0, 0.9242, 0.25], ["Co", "4c", 0, 0.5507, 0.25], ["O", "4c", 0, 0.7251, 0.25], ["O", "8e", 0.276, 0, 0]], "relaxed_in": "r²SCAN+U (U = 2.3 eV on Co)", "starting_structure": "a calculated one from the Alexandria database"}, "values": {"magnetic_order": "antiferromagnetic", "kind_of_order_is_decided_in_this_method": true, "net_moment_μB_per_formula_unit": 0.0, "site_moments_μB": {"Co": [2.11, -2.11], "O1": [0.51, -0.51]}, "list_of_orders": [{"order": "the ground state's order (spins opposed in all of the Co–Co pairs at 2.88 Å, none at 5.51 Å, all at 5.57 Å and none at 5.75 Å)", "energy_meV_per_magnetic_atom": -36}, {"order": "spins opposed in all of the Co–Co pairs at 2.88 Å, all at 5.51 Å, half at 5.57 Å and half at 5.75 Å", "energy_meV_per_magnetic_atom": -34}, {"order": "spins opposed in all of the Co–Co pairs at 2.88 Å, none at 5.51 Å, none at 5.57 Å and all at 5.75 Å", "energy_meV_per_magnetic_atom": -31}, {"order": "spins opposed in half of the Co–Co pairs at 2.88 Å, all at 5.51 Å, half at 5.57 Å and half at 5.75 Å", "energy_meV_per_magnetic_atom": -20}, {"order": "parallel spins", "energy_meV_per_magnetic_atom": 0}]}, "ground_state": {"method": "r²SCAN+U", "program": "dft", "energy_above_hull_meV_per_atom": 100}, "notes_on_the_results": {"notes": ["By their coarse meshes of k-points, the list's energies can be several meV off.", "Spins are opposed in all of the Co–Co pairs at 2.88 Å. The spins form alternating (001) layers, 2.7 Å apart.", "This is the lowest state found from ten collinear starts. The list's distances and energies, per Co, are from rougher runs with fewer k-points, on the structure relaxed from parallel spins. With the full k-points, and relaxed only where that promised a gain, this state lies 36 meV per Co below parallel spins. Relaxing this order promised next to no gain, so its structure is the one to which the parallel start relaxed. The list leaves out further states, from −19.8 up.", "The electrons with a U may settle in several states, and this is the lowest that a search found in this cell. A run that starts from free atoms' orbitals, with high parallel spins, ends instead in another insulating state with moments of 3.0 μB. That lies 42 meV per atom above the lowest state that a search of the orbitals finds, with both on a starting guess that a learned potential had relaxed and DFT hadn't."]}}